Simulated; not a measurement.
{"formula": "CsLiTeI6", "space_group": "P312", "property": "relaxed structure and formation energy", "method": {"name": "r²SCAN+rVV10", "program": "our DFT code"}, "notes": ["A learned potential took the relaxation's first steps, and DFT finished it. No distortion of lower symmetry was looked for, except any that an order of spins or orbitals brings, so the crystal may be unstable against one.", "The values with spin–orbit coupling rest on a further run, with no atom moved. All the others leave it out. In our tests on six compounds, our DFT code and VASP differed by 0.01 eV per atom on average in the coupling's effect on the formation energy.", "The hull is built from a list of measured and predicted phases of these elements, in the same method. Most of those were relaxed by a learned potential and then loosely by DFT, which in a few left the potential's cell as it was.", "Our list of phases has no other structure of this formula, so none was compared.", "The gap of a halide in r²SCAN+rVV10 is typically 25 to 35% too narrow, by our tests.", "With spin–orbit coupling a gap in r²SCAN+rVV10 is usually too narrow, so it needn't be nearer the real one than the gap without."], "structure": {"cell": {"a": 7.519, "c": 8.654}, "sites": [["Cs", "1a", 0, 0, 0], ["Li", "1d", "1/3", "2/3", 0.5], ["Te", "1f", "2/3", "1/3", 0.5], ["I", "6l", 0.3605, -0.0016, 0.6967]], "relaxed_in": "r²SCAN+rVV10", "before_relaxation": {"source": "a calculated one from the Alexandria database", "space_group": "P312", "cell": {"a": 7.724, "c": 8.778}, "sites": [["Cs", "1a", 0, 0, 0], ["Li", "1d", "1/3", "2/3", 0.5], ["Te", "1f", "2/3", "1/3", 0.5], ["I", "6l", 0.3706, 0.0007, 0.6956]]}}, "values": {"formation_energy_eV_per_atom": -0.741, "energy_above_hull_meV_per_atom": 88, "cohesive_energy_eV_per_atom": 2.25, "band_gap_eV": 2.25, "gap_is_direct": false, "least_direct_gap_eV": 2.27, "density_g_per_cm3": 4.03, "volume_Å3_per_atom": 47.08, "magnetic_order": "none", "formation_energy_with_spin_orbit_eV_per_atom": -0.729, "band_gap_with_spin_orbit_eV": 1.79, "least_direct_gap_with_spin_orbit_eV": 1.8, "dimensions_of_bonding": 3, "is_polar": false, "nearest_neighbours_Å": {"Li–I": 2.94, "Te–I": 2.96, "Cs–I": 3.78}, "neighbours": {"Cs": "6 I at 3.78 Å [CsI₆ octahedron, angles 77 to 103°]", "Li": "6 I at 2.94 Å [LiI₆ octahedron, angles 85 to 95°]", "Te": "6 I at 2.96 Å [TeI₆ octahedron, angles 85 to 95°]", "I": "1 Li at 2.94 Å, 1 Te at 2.96 Å and 1 Cs at 3.78 Å"}, "lowest_mixture_of_other_formulas": [{"formula": "Cs2TeI6", "space_group": "Fm-3m", "share_of_atoms": 0.5, "formation_energy_eV_per_atom": -0.954, "structure_is_from": "the Materials Project"}, {"formula": "Li2TeI6", "space_group": "P-31c", "share_of_atoms": 0.5, "formation_energy_eV_per_atom": -0.702, "structure_is_by_analogy": true}], "energy_above_that_mixture_meV_per_atom": 88}, "notes_on_the_results": {"notes": ["Through its 6 I, Li shares edges with 3 Te. Through its 6 I, Te shares edges with 3 Li. That count leaves out Cs.", "The formation energy is relative to bcc Cs, bcc Li, trigonal Te and solid I₂.", "No moments survive from a start with parallel spins.", "The band gap is indirect, from a point near k = (0.33, 0.27, 0.5) to a point near k = (0.31, 0.31, 0.28). At their nearest, the two edges' k-points lie 0.17 Å⁻¹ apart. The least direct gap lies at a point near k = (0.33, 0.33, 0.33). Here k is in the reciprocal axes of the conventional cell."], "on_the_method": {"known_error": "On compounds with a large volume per atom in our tests, it missed measured formation enthalpies by 0.06 eV per atom and volumes by 1.7% on average. Its competing phases and elements may have used any of our builds. Put on one zero, their energies agreed within 0.13 meV per atom in nine of ten, but about one magnetic run in fifty ended in another state."}}, "run_times": {"relaxation_and_ground_state": ["The learned potential PET-MAD, first guess at the structure, which DFT may not use (9 atoms): 9 s on 4 vCPUs (AMD EPYC).", "Our DFT code, r²SCAN+rVV10 single point, 2 runs (9 atoms, 3×3×3 k-mesh): 7 s and 11 s (spin-polarised) on 4 vCPUs (AMD EPYC).", "Our DFT code, r²SCAN+rVV10 relaxation (9 atoms, 3×3×3 k-mesh, 6 steps): 13 s on 4 vCPUs (AMD EPYC).", "Our DFT code, r²SCAN+rVV10 relaxation (9 atoms, 5×5×5 k-mesh, 2 steps): 6 s on 16 vCPUs (AMD EPYC).", "Our DFT code, r²SCAN+rVV10 single point with band energies (9 atoms, 3×3×3 k-mesh, bands at 40 k-points): 11 s on 16 vCPUs (Intel Xeon).", "Our DFT code, r²SCAN+rVV10 single point with band energies (9 atoms, 3×3×3 k-mesh, bands at 32 k-points): 14 s on 4 vCPUs (AMD EPYC).", "Our DFT code, r²SCAN+rVV10+SOC single point with band energies, 2 runs (9 atoms, 3×3×3 k-mesh): 9 s (bands at 12 k-points) and 9 s (with a search for the band edges over many further k-points) on 16 vCPUs (AMD EPYC).", "Together these used 13 vCPU-minutes."]}}